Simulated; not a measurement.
{"formula": "MgTe", "space_group": "P6_3mc", "property": "a structure, formation energy and energy above competing phases from up to four learned potentials", "method": {"name": "a look by learned potentials, starting from the crystal as relaxed in r²SCAN+rVV10", "program": "UPET 0.3.1; MACE 0.3.16; ASE 3.30", "run_in": "the learned potential PET-MAD", "as_run": ["Learned potentials relaxed the crystal again, with its symmetry kept, so the structure and all values here come from their relaxations and not from DFT's. They give no moments and no gap. This is PET-MAD's structure."], "in_general": "Up to four learned potentials, and not DFT, relax the crystal, its elements and its likeliest competing phases: PET-MAD 1.6 and PET-OMATPES, which learned r²SCAN, and PET-OMat and MACE-MPA-0, which learned PBE. The first that suits it gives the values. None has dispersion or tells magnetic orders apart. For nine in ten dense, nonmagnetic crystals, volume was within 1% of r²SCAN's, and energy above competing phases within 25 meV per atom. ASE relaxes each structure, and our own scripts compare their energies. A gas is taken as a solid, with a fixed correction to r²SCAN's gas in the potentials that learned that functional."}, "notes": ["potential | learned from | space group | volume (Å³ per atom) | formation energy (eV per atom) | height above the lowest mixture (meV per atom) | height above the formula's lowest other listed structure (meV per atom)", "Fixed settings of the potentials' relaxations of a crystal and its competing phases, unless a run says otherwise: BFGS moves the atoms and the cell together, in steps of up to 0.15 Å, until the forces are under 0.003 eV/Å or ten energies in a row lie within 0.04 meV per atom. It stops after 300 steps, or fewer in a cell of over 20 atoms, and has then settled only if its energy moved by under 2 meV per atom in the last fifth of those steps."], "values": {"volume_in_a_learned_potential_at_its_own_relaxed_structure_in_Å³_per_atom": 33.82, "formation_energy_in_a_learned_potential_at_its_own_relaxed_structures_in_eV_per_atom": -1.083, "energy_above_competing_phases_in_a_learned_potential_at_its_own_relaxed_structures_in_meV_per_atom": -531}, "structure": {"cell": {"a": 4.559, "c": 7.426}, "sites": [["Mg", "2b", "1/3", "2/3", 0], ["Te", "2b", "1/3", "2/3", 0.3762]], "relaxed_in": "r²SCAN+rVV10", "starting_structure": "a measured one from the Crystallography Open Database"}, "notes_on_the_results": {"notes": ["Learned potentials relaxed the crystal again, with its symmetry kept, so the structure and all values here come from their relaxations and not from DFT's. They give no moments and no gap. This is PET-MAD's structure.", "Relaxed MgTe: space group P6_3mc, 4 atoms in the primitive cell, 33.82 Å³ per atom, 3.73 g/cm³", "{\"group\": \"P6_3mc\", \"cell\": {\"a\": 4.575, \"c\": 7.462}, \"sites\": [[\"Mg\", \"2b\", \"1/3\", \"2/3\", 0], [\"Te\", \"2b\", \"1/3\", \"2/3\", 0.3755]]}", "Neighbours: Mg has 4 Te at 2.80 Å [MgTe₄ tetrahedron]. Te has 4 Mg at 2.80 Å.", "PET-MAD | r²SCAN | P6_3mc | 33.82 | −1.083 | −531 | 1", "PET-OMATPES | r²SCAN | P6_3mc | 33.79 | −1.072 | −534 | 0", "PET-OMat | PBE | P6_3mc | 34.51 | −0.882 | −440 | −2", "MACE-MPA-0 | PBE | P6_3mc | 34.49 | −0.901 | −448 | −4", "Each potential's energies are on its own scale. It relaxed the elements too, and the listed phases that were likeliest to compete: one compound of another formula and 2 other structures of this formula. In PET-MAD the energy above these competing phases is −531 meV per atom, which is the height above the mixture. The crystal lies within 5 meV per atom of the lowest other listed structure in that potential, which counts as a tie.", "In each potential, the lowest mixture is 75% MgTe₂ (from the Materials Project, space group Pa-3) and 25% elemental Mg (space group P6_3/mmc), by atoms. In each potential, the formula's lowest other listed structure is MgTe (from the Materials Project, space group F-43m).", "Relaxing the crystal took 6 steps in PET-MAD, 6 steps in PET-OMATPES (from PET-MAD's result), 9 steps in PET-OMat and 4 steps in MACE-MPA-0."]}, "run_times": {"this_calculation": ["The learned potentials MACE-MPA-0, PET-MAD, PET-OMat and PET-OMATPES, relaxation in each, 8 runs: from 17 s to 25 s (both of those: 2 atoms) on 4 vCPUs, summing to 2.9 min."]}}